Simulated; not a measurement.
{"formula": "CsWBr6", "space_group": "R3m", "property": "magnetic ground state among collinear orders", "method": {"name": "r²SCAN+U+rVV10 (U = 3 eV on W)", "program": "dft", "known_error": "On oxides and halides with a U in our tests, it told rightly whether a magnet has a net moment or is an antiferromagnet in 158 of 184, missed measured ordered moments by 0.3 μB on average, and gave an order to 10 of 11 that really have none. Its competing phases and elements may have used any of our builds. Put on one zero, their energies agreed within 0.13 meV per atom in nine of ten, but about one magnetic run in fifty ended in another state."}, "notes": ["The moments are spins alone, and a site's is that within a sphere whose radius is about 0.4 of its atom's shortest bond. That holds only a third to three quarters of a 4d or 5d ion's spin.", "The values with spin–orbit coupling rest on a further run, with no atom moved and the spins started along c. All the others leave it out.", "The magnetic orders were compared without spin–orbit coupling, which is strong on W, and can change which is lowest.", "With a U, an order of the d orbitals can distort a crystal far more than it really does."], "caution": "Some of these results are doubtful; see the notes after them.", "structure": {"cell": {"a": 7.462, "c": 18.19}, "sites": [["Cs", "3a", 0, 0, 0], ["W", "3a", 0, 0, 0.2493], ["Br", "9b", 0.1587, 0.8413, 0.3286], ["Br", "9b", 0.1742, 0.8258, 0.8375]], "relaxed_in": "r²SCAN+U+rVV10 (U = 3 eV on W)", "starting_structure": "a calculated one, made by putting other elements into a structure from the Materials Project or the Crystallography Open Database and relaxing it with the learned potential PET-OMat"}, "values": {"magnetic_order": "ferromagnetic", "kind_of_order_is_decided_in_this_method": true, "net_moment_μB_per_formula_unit": 1.0, "magnetisation_T": 0.04, "site_moments_μB": {"W": 0.75}, "with_spin_orbit": {"sizes_of_spin_moments_μB": {"W": 0.7}, "net_spin_moment_μB_per_formula_unit": 0.93}, "without_it_on_the_same_k_points": {"sizes_of_spin_moments_μB": {"W": 0.75}, "net_spin_moment_μB_per_formula_unit": 1.0}, "list_of_orders": [{"order": "parallel spins", "energy_meV_per_magnetic_atom": 0}, {"order": "spins opposed in 1/3 of the W–W pairs at 7.44 Å and 1/3 at 7.47 Å", "energy_meV_per_magnetic_atom": 1.4}, {"order": "spins opposed in 1/3 of the W–W pairs at 7.44 Å and 2/3 at 7.47 Å", "energy_meV_per_magnetic_atom": 1.6}, {"order": "spins opposed in 2/3 of the W–W pairs at 7.44 Å and 2/3 at 7.47 Å", "energy_meV_per_magnetic_atom": 2.6}, {"order": "spins opposed in all of the W–W pairs at 7.44 Å and none at 7.47 Å", "energy_meV_per_magnetic_atom": 3.1}]}, "ground_state": {"method": "r²SCAN+U+rVV10", "program": "dft", "energy_above_hull_meV_per_atom": 40}, "notes_on_the_results": {"notes": ["By their coarse meshes of k-points, the list's energies can be several meV off.", "The crystal's structure is within 0.1 Å of space group F-43m.", "The crystal's relaxation began in space group F-43m with 8 atoms in the primitive cell, and didn't keep that symmetry.", "Another structure of this formula, one built by analogy with a form of CsWCl₆, in space group C2/c, lies 37 meV per atom below the crystal.", "This is the lowest state found from six collinear starts. The list's distances and energies, per W, are from rougher runs with fewer k-points, on the structure relaxed from parallel spins. With the full k-points, and relaxed only where that promised a gain, the best other state of short period (spins opposed in 1/3 of the pairs at 7.44 Å and 2/3 at 7.47 Å) lies 1.6 meV per W higher. An order that turns over less often, as with two layers up and two down, or unevenly, as with one spin in four, lies closer to parallel spins, at +1.3 meV per W with the full k-points, but isn't counted as the best other state. The list leaves out the state without moments, which lies at +694.", "The electrons with a U may settle in several states, and this is the lowest that a search found in this cell. The orbitals with a U have less symmetry than the starting structure, and the atoms were free to follow. A run that starts from free atoms' orbitals, with high parallel spins, ends instead in a metal. That lies 40 meV per atom above the lowest state that a search of the orbitals finds, with both on a starting guess that a learned potential had relaxed and DFT hadn't.", "The gap in r²SCAN+U+rVV10 may be too narrow, but a U on Mo or W can also open a gap in a crystal that is really a metal."]}}